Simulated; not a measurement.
{"formula": "InGa2N3", "space_group": "Cc", "property": "Pockels effect", "method": {"name": "r²SCAN perturbation theory for χ⁽²⁾, the Raman tensors, the Born charges and the vibrations at Γ, in a clamped cell at 0 K and at low optical frequency", "program": "The DFT code, with our own scripts for combining those by Veithen, Gonze and Ghosez's formula", "known_error": "In our tests on three crystals whose gaps in r²SCAN are under 1.5 eV, CdSe's r was 0.9 times the measured one, GaAs's 1.4 times, and CuCl's had the wrong sign."}, "notes": ["r is in Voigt's notation, with x along a, y along b and z normal to both. Symmetry gives the entries that aren't listed, and all change sign in the inverted crystal.", "Each largest value is over all polarisations of the light and directions of the field. The field's sense, which isn't given, is the one that makes r positive, and its parts' signs follow that.", "A field E changes the refractive index n by −n³rE/2.", "The electrons' and the ions' parts are given for the six largest entries only.", "The remaining notes are on the crystal's structure and ground state.", "The gap in r²SCAN is typically 20 to 30% too narrow, by our tests."], "structure": {"cell": {"a": 5.701, "b": 9.916, "c": 5.679, "beta": 109.04}, "sites": [["In", "4a", 0, 0.0869, 0], ["Ga", "4a", 0.0009, 0.4173, 0.9982], ["Ga", "4a", 0.4985, 0.2455, 0.9978], ["N", "4a", 0.359, 0.4033, 0.1035], ["N", "4a", 0.3635, 0.2354, 0.6303], ["N", "4a", 0.3991, 0.0815, 0.1325]], "relaxed_in": "r²SCAN", "starting_structure": "a calculated one from the Alexandria database"}, "values": {"largest_r_pm_per_V": 1.51, "largest_n3r_pm_per_V": 24.1, "largest_n3r_over_the_permittivity_along_the_field_pm_per_V": 2.12, "of_the_largest_r": {"light_polarised": "at θ = 1° from z and φ = 180° from x", "field": "at θ = 3° from z and φ = 0° from x", "electrons_part_pm_per_V": 0.2, "ions_part_pm_per_V": 1.31, "clamped_permittivity_along_the_field": 11.4, "vibrations_that_give_most": [{"frequency_cm-1": 503, "part_pm_per_V": 1.14, "kinetic_energy": "86% on N and 11% on Ga"}]}, "r_pm_per_V": {"r33": -1.5, "r11": 0.83, "r62": -0.66, "r21": -0.64, "r13": 0.5, "r51": 0.47, "r23": 0.44, "r42": 0.43, "r31": -0.06, "r53": 0.02}, "electrons_parts_pm_per_V": {"r33": -0.2, "r11": -0.16, "r62": 0.28, "r21": 0.28, "r13": -0.17, "r51": -0.17}, "ions_parts_pm_per_V": {"r33": -1.3, "r11": 0.99, "r62": -0.94, "r21": -0.92, "r13": 0.67, "r51": 0.64}, "refractive_indices_for_light_polarised": {"at θ = 28° from z and φ = 180° from x": 2.517, "along b": 2.525, "at θ = 62° from z and φ = 0° from x": 2.534}}, "ground_state": {"method": "r²SCAN", "program": "dft", "energy_above_hull_meV_per_atom": 37, "magnetic_order": "none"}, "notes_on_the_results": {"notes": ["The electrons' response keeps r²SCAN's own gap, which is about 1.2 eV on its k-mesh, though a mesh can miss the band edges. The cell is clamped, as above its acoustic resonances, so the part that a piezoelectric strain adds is left out.", "The product n³r is largest for about the same light and field as r.", "The ratio of n³r to the clamped permittivity along the field is largest for about the same light and field as r.", "The remaining notes are on the crystal's structure and ground state.", "Another structure of this formula, one from the Materials Project in space group Cmc2_1, lies 25 meV per atom below the crystal."]}, "run_times": {"this_property": ["r²SCAN DFPT Raman tensors and χ⁽²⁾ with their ground state (12 atoms, 4×4×4 k-mesh, 8×8×8 k-mesh for the density and further k-points of its own for the field's response): 22 min on 16 vCPUs (AMD EPYC).", "r²SCAN DFPT Γ-point phonons, permittivity and Born charges with their ground state (12 atoms, 160 k-points, 900-point k-mesh for the density and further k-points of its own for the field's response): 3.8 min on 16 vCPUs (AMD EPYC).", "Together these used 6.9 vCPU-hours."]}}